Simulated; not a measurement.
{"formula": "BiGaIr2S6", "space_group": "P2_1/m", "property": "point defect", "of": {"defect": "Mn on Ir's site", "site": ["Ir", "2e", 0.2516, 0.25, 0.7526]}, "method": {"name": "HSE06 supercell at one k-point, with the atoms held where r²SCAN left them after a search in PBEsol, and corrected for its size", "program": "VASP 6.6.1, with our DFT code for the band gap and the permittivities, and pydefect 0.10.1 for the correction", "known_error": "Twelve levels of V to Ni in five semiconductors, none an oxide or halide, lay 0.2 eV too near the valence band on average and up to 0.75."}, "notes": ["Where Mn has a partly filled d or f shell, its levels are less sure, since its structures and spins come from semilocal functionals, and a hybrid too can misplace such a shell. This method has missed carriers that trap themselves on low-spin Co in its oxides, so it may miss one on Ir here, and a level near a band edge may in truth be deeper.", "Only the nearest neighbours are listed, so longer bonds may be left out."], "caution": "The crystal's structure or ground state is in some doubt; see the notes after the results.", "structure": {"cell": {"a": 10.56, "b": 3.683, "c": 11.565, "beta": 116.24}, "sites": [["Bi", "2e", 0.0995, 0.25, 0.372], ["Ga", "2e", 0.6623, 0.25, 0.9211], ["Ir", "2e", 0.2516, 0.25, 0.7526], ["Ir", "2e", 0.4572, 0.25, 0.3532], ["S", "2e", 0.0499, 0.25, 0.7963], ["S", "2e", 0.2537, 0.25, 0.1446], ["S", "2e", 0.4587, 0.25, 0.7228], ["S", "2e", 0.6322, 0.25, 0.5699], ["S", "2e", 0.6399, 0.25, 0.107], ["S", "2e", 0.8554, 0.25, 0.3917]], "relaxed_in": "r²SCAN", "starting_structure": "a calculated one from the Open Quantum Materials Database"}, "values": {"host_band_gap_eV": 1.65, "stable_charges": [0, -1], "transition_levels": [{"charges": "0/-1", "above_valence_band_eV": 0.23, "below_conduction_band_eV": 1.41}]}, "ground_state": {"method": "r²SCAN", "program": "our DFT code", "energy_above_hull_meV_per_atom": 28, "magnetic_order": "none"}, "notes_on_the_results": {"notes": ["Charges from +4 to −2 were calculated, in a supercell of 60 atoms whose images lie 10.6 Å apart. There, at one mean-value k-point, away from Γ, VASP relaxed 39 defect structures with PBEsol, and then, with r²SCAN, the best at each charge that the defect held. A relaxation stops, often at its first step in the second functional, once it is predicted to gain under 4 meV more in the first or 8 meV in the second, and that gain is counted. One that runs out of steps may have up to 50 meV left. The size correction (after Kumagai and Oba) uses a static permittivity of 13 to 26 by axis. Of two sites it is on the one that is lowest at a charge of +4, by 0.28 eV in PBEsol. Its other charges were started only there, and on another site its levels may differ.", "VASP then ran HSE06 on five of the defect's structures and on the perfect cell, with the atoms held. Those are the states that were stable in r²SCAN or might become so, with any other spin that lay lowest in PBEsol but that neither of the two could hold, and the hybrid hasn't tested any other charge. The valence-band top is the perfect cell's highest level, moved by r²SCAN's step from its k-point to the true top, and the gap of 1.6 eV is HSE06's by our DFT code. These values leave out spin–orbit coupling, which narrows the ground state's gap by 0.07 eV.", "As the Fermi level rises through the gap, the defect's charge goes from 0 to −1. (0/−1) lies 0.23 eV above the valence-band top and 1.41 eV below the conduction-band bottom. No positive state was found to be stable in the gap (though the crossing (+1/0) lies only 0.34 eV inside the valence band).", "Counting from the valence-band top, the study from r²SCAN's energies, in the same gap, has (+1/0) at 0.10 eV; (0/−1) at 0.61 eV. Not all of that study's levels are settled.", "At a charge of 0, with four unpaired electrons and 91% of the atoms' spin on one Mn, it has 6 S at 2.38 to 2.57 Å, where Ir had 6 S at 2.36 to 2.41 Å. At a charge of −1, with five unpaired electrons and 95% of the atoms' spin on one Mn, it has 6 S at 2.45 to 2.62 Å, where Ir had 6 S at 2.36 to 2.41 Å.", "In HSE06 some of the charge is in a band at a charge of +2 and −2, so those are left out.", "The remaining notes are on the crystal's structure and ground state.", "Spin–orbit coupling narrows the gap in r²SCAN little, if at all. In our tests on such compounds of Pb, Bi or Po, that gap was typically 20 to 30% narrower than HSE06's, which may itself be too wide."]}, "run_times": {"this_property": ["Our DFT code, r²SCAN single point (20 atoms, 24 k-points): 22 s on 4 vCPUs (AMD EPYC).", "Our DFT code, r²SCAN single point (20 atoms, 100 k-points): 16 s on 16 vCPUs (AMD EPYC).", "Our DFT code, HSE06 single point with band energies (20 atoms, 48 k-points, bands at 4 k-points): 3.1 min on 32 vCPUs (AMD EPYC).", "Our DFT code, r²SCAN single point with band energies (20 atoms, 70 k-points, bands at 4 k-points): 10 s on 16 vCPUs (AMD EPYC).", "Our DFT code, r²SCAN DFPT Γ-point phonons, permittivity and Born charges with their ground state (20 atoms, 70 k-points, further k-points of its own for the field's response): 3.5 min on 16 vCPUs (AMD EPYC).", "pydefect, finite-size charge corrections, 44 runs: 2 to 4 s each on 4 vCPUs (AMD EPYC), summing to 2.0 min.", "Its runs, timed or not, include those on the perfect crystal, and the semilocal search for the defect's structures."]}}